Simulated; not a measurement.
{"formula": "RbLiBeH4", "space_group": "P2_1/m", "property": "band gap", "method": {"name": "HSE06, without phonons or spin–orbit coupling, but for the values that name the coupling", "program": "dft", "known_error": "In our tests on crystals other than halides to which it gave 4 to 6 eV, HSE06 missed 14 measured band gaps by 0.4 eV on average, nearly always too narrow, and 28 edges of absorption by as much, either way."}, "notes": ["HSE06's band edges were sought on its k-mesh, at points where the ground state's bands lie at or near their edges, and where its own levels pointed to a narrower gap. So a place that symmetry doesn't fix is usually taken from those bands, and is only rough.", "Coordinates of k are in the reciprocal axes of the conventional cell."], "structure": {"cell": {"a": 4.618, "b": 5.383, "c": 7.218, "beta": 104.93}, "sites": [["Rb", "2e", 0.236, 0.25, 0.1271], ["Li", "2e", 0.8384, 0.25, 0.5136], ["Be", "2e", 0.3589, 0.25, 0.6916], ["H", "2e", 0.4465, 0.25, 0.518], ["H", "2e", 0.6041, 0.25, 0.8594], ["H", "4f", 0.1656, 0.0331, 0.6894]], "relaxed_in": "r²SCAN", "starting_structure": "a calculated one from the Alexandria database"}, "values": {"band_gap_eV": 6.0, "gap_type": "indirect", "valence_top_at": "zone-boundary point k = (0, 0, 0.5)", "conduction_bottom_at": "near k = (0.41, 0, 0.07)", "least_direct_gap_eV": 6.08, "least_direct_gap_at": "zone-boundary point k = (0.5, 0, 0)", "band_gap_with_spin_orbit_eV": 5.99}, "ground_state": {"method": "r²SCAN", "program": "dft", "energy_above_hull_meV_per_atom": 14, "band_gap_eV": 5.46, "magnetic_order": "none"}, "notes_on_the_results": {"notes": ["The gap with spin–orbit coupling is HSE06's, less the 0.01 eV that the coupling takes from the gap in r²SCAN on this structure."]}, "run_times": {"this_property": ["HSE06 single point with band energies (14 atoms, 30 k-points, bands at 11 k-points): 7 s on 16 vCPUs (Intel Xeon).", "r²SCAN+SOC single point with band energies (14 atoms, 60 k-points, with a search for the band edges over many further k-points): 8 s on 16 vCPUs (Intel Xeon).", "Together these used 4.0 vCPU-minutes.", "Of these, the runs added for a study of the band edges with spin–orbit coupling (methods run: r²SCAN+SOC) used 2.1 vCPU-minutes.", "A calculation may also rest on runs that weren't added for it."]}}